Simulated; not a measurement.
{"formula": "LaMnAsO", "space_group": "P4/nmm", "property": "orbital make-up of the electronic states", "method": {"name": "r²SCAN, with Löwdin's projections of the states", "program": "our DFT code", "known_error": "In our tests on 61 crystals, our DFT code and VASP agreed within 0.05 eV on a centre and 1 point on a share nine times in ten, but another choice of orbitals often changes a share by 10 to 60% of itself, and typically moves a centre by 0.1 eV, or by 0.3 for an early metal's d and 0.7 for a metal's p."}, "notes": ["Our DFT code projects the states on free atoms' orbitals, made orthogonal by Löwdin's method, and our own script averages over energy, so counts and shares are approximate.", "A shell's centre is the mean energy of the middle 80% of its filled states, over all its element's atoms, and its marks are the means around their 10% and 90% points. Its count includes its share of the bonds, so a formally empty shell has one too.", "What a shell has below the lowest energy that is counted, as in the 2s bands of N, O and F, is left out, so its count can be short.", "Energies are from the valence-band top, and states are counted down to −12 eV, or −17 for As 4s. A shell may have gaps between its marks, so its centre is a mean and needn't be a level. Weight in a distant band can pull a mark far out, and the centre too.", "The shares of the highest filled and the lowest empty state are means over any states that are degenerate with them. Those within 0.3 eV can differ, since a flatter band nearby can outweigh that state.", "The rest of the states lies in shells that aren't named, such as most elements' outer s, or in no orbital, as between the atoms. Most metals' empty p shells aren't projected on, so their neighbours' counts and shares take in part of that weight.", "The d shell of La is wide enough to take in part of the neighbours' states, so its weight in the filled states can be too high.", "The f shell of La is empty in the free atom, so its count is mixed in from other states, and its weight in the filled states depends much on the projection.", "The remaining notes are on the crystal's structure and ground state.", "r²SCAN can choose the wrong magnetic order, or give one to a crystal that really has none."], "caution": "The crystal's structure or ground state is in some doubt; see the notes after the results.", "structure": {"origin_choice": 2, "cell": {"a": 4.118, "c": 9.074}, "sites": [["La", "2c", 0.25, 0.25, 0.3675], ["Mn", "2a", 0.75, 0.25, 0], ["As", "2c", 0.25, 0.25, 0.835], ["O", "2b", 0.75, 0.25, 0.5]], "relaxed_in": "r²SCAN", "starting_structure": "a calculated one from the Open Quantum Materials Database"}, "values": {"filled_shells": {"La 5d": {"electrons_per_atom": 1.3, "centre_eV": -3.93, "lower_mark_eV": -6.2, "upper_mark_eV": -1.9}, "La 4f": {"electrons_per_atom": 0.2, "centre_eV": -3.06, "lower_mark_eV": -4.3, "upper_mark_eV": -1.0}, "Mn 3d": {"electrons_per_atom": 5.5, "centre_eV": -2.98, "lower_mark_eV": -4.2, "upper_mark_eV": -1.0}, "As 4s": {"electrons_per_atom": 1.7, "centre_eV": -10.78, "lower_mark_eV": -11.3, "upper_mark_eV": -7.8}, "As 4p": {"electrons_per_atom": 4.2, "centre_eV": -2.6, "lower_mark_eV": -4.6, "upper_mark_eV": -0.7}, "O 2p": {"electrons_per_atom": 4.7, "centre_eV": -3.73, "lower_mark_eV": -4.5, "upper_mark_eV": -2.8}}, "shares_within_0.3_eV_of_the_valence_band_top_percent": {"As 4p": 47, "Mn 3d": 42, "La 5d": 3, "O 2p": 3, "La 4f": 1, "the rest": 4}, "shares_within_0.3_eV_of_the_conduction_band_bottom_percent": {"Mn 3d": 66, "La 5d": 14, "As 4p": 2, "La 4f": 2, "O 2p": 1, "the rest": 14}, "shares_of_the_highest_filled_state_percent": {"As 4p": 48, "Mn 3d": 42, "O 2p": 3, "La 5d": 3, "La 4f": 1, "the rest": 3}, "shares_of_the_lowest_empty_state_percent": {"Mn 3d": 65, "La 5d": 14, "O 2p": 4, "La 4f": 1, "the rest": 16}}, "ground_state": {"method": "r²SCAN", "program": "our DFT code", "energy_above_hull_meV_per_atom": 0, "magnetic_order": "antiferromagnetic"}, "notes_on_the_results": {"notes": ["The remaining notes are on the crystal's structure and ground state.", "Without a U, the gap in r²SCAN of a compound with moments on an open d shell can be several times too narrow."]}, "run_times": {"this_property": ["Our DFT code, r²SCAN single point with density of states (8 atoms, 108 k-points, 1,176-point k-mesh for the density of states, spin-polarised): 19 s on 16 vCPUs (AMD EPYC)."]}}